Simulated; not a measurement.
{"formula": "WOF4", "space_group": "I4", "property": "point defect", "of": {"defect": "F on O's site"}, "method": {"name": "r²SCAN+rVV10 supercell at one k-point, searched from several starting structures in PBEsol, corrected for its size, and set against HSE06's band edges", "program": "VASP 6.6.1, with our DFT code for the band edges and the permittivity, and pydefect 0.10.1 for the correction"}, "notes": ["Charges from +1 to −1 were calculated, in a supercell of 60 atoms whose images lie 9.8 Å apart. There, at one mean-value k-point, away from Γ, VASP relaxed seven defect structures with PBEsol, and then, with r²SCAN+rVV10, the best at each charge that the defect held. A relaxation stops, often at its first step in the second functional, once it is predicted to gain under 4 meV more in the first or 8 meV in the second, and that gain is counted. One that runs out of steps may have up to 50 meV left. The size correction (after Kumagai and Oba) uses a static permittivity of 4.0 to 5.6 by axis.", "Only the nearest neighbours are listed, so longer bonds may be left out. In such a compound of W, HSE06's gap may be too wide as well as too narrow, and the levels' depths err with it. The edges' error also passes into the formation energies of charged states, and of those with a shallow or localised carrier.", "The remaining notes are on the crystal's structure and ground state.", "In a wide-gap oxide of Ti, V, Nb, Ta, Mo or W, the gap in r²SCAN+rVV10 is typically 0 to 15% below the measured edge of absorption, by our tests.", "With spin–orbit coupling a gap in r²SCAN+rVV10 is usually too narrow, so it needn't be nearer the real one than the gap without."], "caution": "Some of these results are doubtful; see the notes after them.", "structure": {"cell": {"a": 6.317, "c": 3.955}, "sites": [["W", "2a", 0, 0, 0], ["O", "2a", 0, 0, 0.4346], ["F", "8c", 0.0857, 0.2746, 0.9186]], "relaxed_in": "r²SCAN+rVV10", "starting_structure": "a calculated one from the Materials Project"}, "values": {"host_band_gap_eV": 6.28, "stable_charges": [1, 0], "further_charges_may_be_stable": true, "transition_levels": [{"charges": "+1/0", "above_valence_band_eV": 3.46, "below_conduction_band_eV": 2.82, "kind": "electron localised at the defect"}], "formation_energy_with_fermi_level_at_valence_band_top_eV": {"+1": -4.0, "0": -0.54}, "formation_energy_with_fermi_level_in_mid_gap_eV": -0.86, "growth_for_these_energies": {"favours_the_defect": "most", "chemical_potentials_from_elements_at_0_K_eV": {"F": -3.39, "O": -3.32}, "in_equilibrium_with": ["elemental W", "solid WF₆ from the Materials Project"]}, "opposite_growth": {"chemical_potentials_from_elements_at_0_K_eV": {"F": -2.39, "O": -1.1}, "in_equilibrium_with": ["O₂ gas at 1000 K and 1 bar", "solid WO₂F₂ from the Materials Project"], "adds_to_formation_energy_eV": 1.23}, "unpaired_electrons": {"+1": 0, "0": 1}, "capture_of_a_carrier": {"charge_before": 0, "captures": "hole", "zero_phonon_line_eV": 3.46, "relaxation_energy_eV": 0.75, "mean_phonon_energy_meV": 88, "huang_rhys_factor": 8.6, "classical_barrier_to_nonradiative_capture_eV": 2.44, "emission_peak_if_radiative_eV": 2.71, "emission_width_at_300_K_eV": 0.63}}, "ground_state": {"method": "r²SCAN+rVV10", "program": "our DFT code", "energy_above_hull_meV_per_atom": 0, "magnetic_order": "none"}, "notes_on_the_results": {"notes": ["Its formation energy is below zero at every Fermi level, so either the crystal takes up this defect in bulk, or a competing phase that would limit it isn't listed.", "Aligned by the mean electrostatic potential, HSE06's valence-band top lies 0.89 eV below r²SCAN+rVV10's, and its conduction-band bottom 0.50 eV above r²SCAN+rVV10's, whose gap is 4.89 eV with the supercell's settings. These values leave out spin–orbit coupling, which narrows the ground state's gap by 0.13 eV. Unless it is said below, a deep level stays put while those edges move, so its depth changes by that edge's shift.", "At the level (+1/0) the electron is localised on a single W (one with 5 F and 1 O neighbours). Its energy is taken from the orbital that it fills, in the distorted cell with that orbital empty, since r²SCAN would spread it out, and moves with the conduction-band bottom from r²SCAN to HSE06. It isn't known whether the defect can turn negative, since no starting structure put a second electron into the first one's distortion.", "At a charge of +1, it has 1 W at 1.88 Å, where O had 1 W at 1.72 Å. At a charge of 0 the defect has the localised electron. 68% of its orbital is on one W, with 17% in all on two F and 8% on another W nearby. The first W's 5 bonds to F, of 1.83 to 1.88 Å, lengthen by between 0.00 and 0.06 Å, and its bond to O, of 1.92 Å, lengthens by 0.09 Å.", "At a charge of 0 the defect can capture a hole from the valence-band top, which frees 3.46 eV. The atoms then move, by 2.4 amu^½ Å in mass-weighted distance, and give 0.75 eV to phonons, so the emission peaks at 2.71 eV. Of that relaxation, 0.34 eV is the correction for the cell's size, mostly for the ions' polarisation beyond it. The motion and its forces are only those within the cell. By the forces that set off that motion, the phonons' mean energy is 88 meV, and so the Huang–Rhys factor is 8.6. That makes the band 0.61 eV wide at half its height in the cold, and 0.63 eV at 300 K. The two states' parabolas cross 2.4 eV up, which is the classical barrier to capture without light. Any error in HSE06's gap passes into these energies. Stiff modes rule the phonons' mean energy, so the Huang–Rhys factor is a lower bound. The hole is taken from its band's edge, though by this method it first traps itself in this crystal, by 1.14 eV, which would lower the zero-phonon line by as much. In our tests in GaN, this method's emission peaks were 0.15 to 0.9 eV too low.", "At a charge of −1 the extra electrons spread widely from each of the search's usual starting structures that settled in PBEsol, whose conduction band lies too low. So two distorted starting structures were relaxed again at a k-point where that band lies 0.06 eV higher. None gave a settled structure with those electrons localised in the gap. A DX centre isn't ruled out.", "By this method an electron also traps itself in the perfect crystal, by 0.72 eV, so no more than the rest of its depth binds it to the defect.", "F₂ and O₂ are taken as no richer than at 1000 K and 1 bar, and all else is at 0 K. With the Fermi level less than 4.00 eV above the valence-band top its energy is below zero, so it would form until it had pushed the Fermi level back."], "on_the_method": {"known_error": "This sort of defect wasn't checked systematically, but donors' levels deeper than 0.1 eV were 0.4 eV from measured ones on average, and anion vacancies' 0.6 eV; formation energies were 0.5 eV off for Schottky and Frenkel pairs, nearly all in halides, and a like calculation of neutral oxygen vacancies was 0.8 eV off."}}, "run_times": {"this_property": ["Our DFT code, r²SCAN single point, 2 runs (6 atoms): 5 s (108 k-points) and 9 s (500 k-points) on 4 vCPUs (AMD EPYC).", "Our DFT code, r²SCAN single point with band energies, 3 runs (6 atoms, 108 k-points): from 6 s (bands at 59 k-points) to 10 s (bands at 113 k-points) on 4 vCPUs (AMD EPYC), summing to 22 s.", "Our DFT code, HSE06 single point with band energies (6 atoms, 81 k-points, bands at 5 k-points): 18 s on 16 vCPUs (AMD EPYC).", "Our DFT code, r²SCAN single point with band energies (6 atoms, 360 k-points, bands at 4 k-points): 7 s on 4 vCPUs (AMD EPYC).", "Our DFT code, r²SCAN DFPT Γ-point phonons, permittivity and Born charges with their ground state (6 atoms, 108 k-points, further k-points of its own for the field's response): 46 s on 4 vCPUs (Intel Xeon Platinum 8223CL).", "pydefect, finite-size charge corrections, 10 runs: 2 to 4 s each on 4 vCPUs (Intel Xeon), summing to 25 s.", "Its runs, timed or not, include those on the perfect crystal, and any on an element, but not those behind its hull of competing phases."]}}